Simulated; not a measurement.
{"formula": "TeSe3O9", "space_group": "Cc", "property": "Seebeck coefficient against doping and temperature", "of": {"carriers": "electrons"}, "method": {"name": "Boltzmann equation at a constant relaxation time, on HSE06's bands with spin–orbit coupling, as our own script fitted them to its levels and r²SCAN's", "program": "The DFT code and BoltzTraP2 26.3.1", "known_error": "In our only tests with gaps over 1 eV in r²SCAN, on three oxides and TiCoSb, whose gaps reach 2.2 eV, it fell short of all 14 measured coefficients, typically by a third."}, "notes": ["BoltzTraP2 interpolated the bands from 69 k-points that symmetry leaves distinct, and misses further points near the edges by about 2 meV.", "Each mass is that of one parabolic band with as many electrons and the same conductivity or Seebeck coefficient.", "The values without an axis are for grains of all orientations side by side. In so low a symmetry the axes are the conductivity's principal ones, which are found anew at each doping and temperature.", "While one sign of carrier conducts, the coefficient depends on how the relaxation time changes with energy, and not on its length. The second set of values has scattering in proportion to the density of states, which in doped crystals missed measurements by more, nearly always falling short, and sometimes had the wrong sign.", "The highest power factor is sought among the dopings of 10¹⁷ to 10²¹ per cm³ that give the coefficient the carriers' own sign, and leave the Fermi level within 0.5 eV of the gap.", "Doping only moves the Fermi level in the static crystal's bands, which is crude at 10²¹ per cm³. Phonon drag and polarons are left out, and whether the crystal can be so doped or so heated isn't calculated.", "The remaining notes are on the crystal's structure and ground state.", "The gap in r²SCAN is typically 20 to 30% too narrow, by our tests."], "caution": "The crystal's structure or ground state is in some doubt; see the notes after the results.", "values": {"net_doping_per_cm3": [1e+18, 1e+19, 1e+20, 1e+21], "seebeck_coefficient_microvolt_per_K": {"300 K": [-618, -420, -226, -63], "600 K": [-690, -492, -294, -102], "900 K": [-724, -526, -327, -128]}, "seebeck_coefficient_with_scattering_by_density_of_states_microvolt_per_K": {"300 K": [-562, -364, -173, -12], "600 K": [-640, -442, -244, -54], "900 K": [-683, -484, -286, -88]}, "seebeck_coefficient_by_axis_microvolt_per_K": {"best conducting": {"300 K": [-612, -414, -222, -62], "600 K": [-686, -488, -290, -98], "900 K": [-720, -521, -323, -123]}, "second": {"300 K": [-621, -423, -230, -62], "600 K": [-690, -492, -294, -97], "900 K": [-720, -522, -323, -121]}, "third": {"300 K": [-625, -428, -234, -68], "600 K": [-701, -503, -305, -117], "900 K": [-740, -542, -344, -149]}}, "conductivity_over_relaxation_time_1e18_per_ohm_m_s": {"300 K": [0.0097, 0.097, 0.94, 6.8], "600 K": [0.0066, 0.065, 0.64, 4.7], "900 K": [0.0044, 0.044, 0.43, 3.3]}, "conductivity_over_relaxation_time_by_axis_1e18_per_ohm_m_s": {"best conducting": {"300 K": [0.015, 0.15, 1.4, 9.8], "600 K": [0.0097, 0.096, 0.93, 6.8], "900 K": [0.0063, 0.063, 0.61, 4.7]}, "second": {"300 K": [0.0091, 0.09, 0.89, 6.6], "600 K": [0.0063, 0.062, 0.61, 4.5], "900 K": [0.0042, 0.041, 0.4, 3.1]}, "third": {"300 K": [0.0052, 0.052, 0.51, 4.0], "600 K": [0.0038, 0.038, 0.37, 2.9], "900 K": [0.0027, 0.027, 0.26, 2.2]}}, "fermi_level_above_the_conduction_band_bottom_eV": {"300 K": [-0.12, -0.06, 0.0, 0.11], "600 K": [-0.31, -0.19, -0.07, 0.08], "900 K": [-0.52, -0.35, -0.17, 0.03]}, "conductivity_mass_in_electron_masses": {"300 K": [2.9, 2.9, 3.0, 4.2], "600 K": [4.3, 4.3, 4.4, 6.0], "900 K": [6.4, 6.4, 6.6, 8.4]}, "seebeck_mass_in_electron_masses": {"300 K": [2.6, 2.6, 2.6, 2.1], "600 K": [2.3, 2.3, 2.3, 1.8], "900 K": [2.0, 2.0, 2.0, 1.6]}, "highest_power_factor_over_relaxation_time_1e10_W_per_m_K2_s": {"300 K": 5.4, "600 K": 7.3, "900 K": 6.8}, "doping_at_that_power_factor_per_cm3": {"300 K": 2e+20, "600 K": 3e+20, "900 K": 4e+20}, "seebeck_coefficient_at_that_power_factor_microvolt_per_K": {"300 K": -161, "600 K": -191, "900 K": -198}, "gap_of_these_bands_eV": 3.66}, "structure": {"cell": {"a": 12.935, "b": 8.326, "c": 10.275, "beta": 135.71}, "sites": [["Te", "4a", 0, -0.0566, 0], ["Se", "4a", 0.074, 0.2531, 0.8427], ["Se", "4a", 0.1565, 0.2922, 0.2462], ["Se", "4a", 0.3238, 0.1433, 0.6599], ["O", "4a", 0.0299, 0.4193, 0.1717], ["O", "4a", 0.0587, 0.1014, 0.1817], ["O", "4a", 0.1019, 0.0631, 0.9497], ["O", "4a", 0.2004, 0.1573, 0.6852], ["O", "4a", 0.2494, 0.2951, 0.4947], ["O", "4a", 0.3125, 0.4926, 0.3046], ["O", "4a", 0.4665, 0.2447, 0.857], ["O", "4a", 0.4593, 0.1585, 0.3363], ["O", "4a", 0.451, 0.308, 0.1063]], "relaxed_in": "r²SCAN", "starting_structure": "a calculated one from the Alexandria database"}, "ground_state": {"method": "r²SCAN", "program": "dft", "energy_above_hull_meV_per_atom": 96, "magnetic_order": "none"}, "notes_on_the_results": {"notes": ["The bands are r²SCAN's, corrected by a fit to HSE06's own levels at 36 k-points. Near the edges the fit misses a point that is left out of it by about 2 meV, on average.", "The bands have a gap of 3.66 eV, against a gap of 2.69 eV in r²SCAN with spin–orbit coupling.", "Within 0.3 eV of their bottom, the conduction bands have minima at Γ (one valley), at a point near k = (0.23, 0, 0.37) (2 valleys, in one spin–orbit branch, 0.21 eV higher), at the zone-boundary point k = (0, 0, 0.5) (one valley, in one spin–orbit branch, 0.24 eV higher) and at the zone-boundary point k = (1, 0, −0.5) (one valley, 0.25 eV higher). Here k is in the reciprocal axes of the conventional cell. Valleys with a barrier of under 15 meV between them count as one. Where the coupling parts the spins, a valley that is named for a point may lie beside it.", "The remaining notes are on the crystal's structure and ground state.", "The crystal's relaxation moved far from the starting structure."]}, "run_times": {"this_property": ["r²SCAN+SOC single point with band energies, 5 runs (26 atoms, 3×3×3 k-mesh): from 21 s (bands at 6 k-points) to 2.4 min (bands at 33 k-points) on 16 vCPUs, summing to 7.0 min.", "Gaussian-process model of a hybrid's correction to the bands, 3 runs: 1 to 2 s each on 4 vCPUs (AMD EPYC), summing to 4 s.", "HSE06+SOC single point with band energies, 5 runs (26 atoms, 12 k-points, bands at 6 k-points, light settings): 93 s to 3.5 min each on 32 vCPUs, summing to 13 min.", "BoltzTraP2, band interpolation and Boltzmann transport (26 atoms, 28 bands, 69 irreducible k-points): 7 s on 4 vCPUs (AMD EPYC).", "BoltzTraP2, band interpolation and search for valleys (26 atoms, 28 bands, 69 irreducible k-points): 3 s on 4 vCPUs (AMD EPYC).", "Together these used 9.0 vCPU-hours."]}}